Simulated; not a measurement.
{"formula": "K3Ta3Si2O13", "space_group": "P-62m", "property": "orbital make-up of the electronic states", "method": {"name": "r²SCAN, with Löwdin's projections of the states", "program": "our DFT code", "known_error": "In our tests on 61 crystals, our DFT code and VASP agreed within 0.05 eV on a centre and 1 point on a share nine times in ten, but another choice of orbitals often changes a share by 10 to 60% of itself, and typically moves a centre by 0.1 eV, or by 0.3 for an early metal's d and 0.7 for a metal's p."}, "notes": ["Our DFT code projects the states on free atoms' orbitals, made orthogonal by Löwdin's method, and our own script averages over energy, so counts and shares are approximate.", "A shell's centre is the mean energy of the middle 80% of its filled states, over all its element's atoms, and its marks are the means around their 10% and 90% points. Its count includes its share of the bonds, so a formally empty shell has one too.", "What a shell has below the lowest energy that is counted, as in the 2s bands of N, O and F, is left out, so its count can be short.", "Energies are from the valence-band top, and states are counted down to −12 eV, or −17 for K 3p. A shell may have gaps between its marks, so its centre is a mean and needn't be a level. Weight in a distant band can pull a mark far out, and the centre too.", "The shares of the highest filled and the lowest empty state are means over any states that are degenerate with them. Those within 0.3 eV can differ, since a flatter band nearby can outweigh that state.", "The rest of the states lies in shells that aren't named, such as most elements' outer s, or in no orbital, as between the atoms. Most metals' empty p shells aren't projected on, so their neighbours' counts and shares take in part of that weight.", "These states are calculated without spin–orbit coupling, which would split Ta 5d.", "The remaining notes are on the crystal's structure and ground state.", "A real form can lie above another if it is made at high pressure or temperature. DFT can also misrank two forms, as r²SCAN puts rutile above anatase, and hcp Co above bcc.", "In a wide-gap oxide of Ti, V, Nb, Ta, Mo or W, the gap in r²SCAN is typically 0 to 15% below the measured edge of absorption, by our tests."], "values": {"filled_shells": {"K 3p": {"electrons_per_atom": 6.0, "centre_eV": -11.55, "lower_mark_eV": -11.8, "upper_mark_eV": -11.3}, "Ta 5d": {"electrons_per_atom": 2.3, "centre_eV": -3.67, "lower_mark_eV": -5.6, "upper_mark_eV": -1.8}, "Si 3p": {"electrons_per_atom": 0.9, "centre_eV": -4.53, "lower_mark_eV": -7.1, "upper_mark_eV": -1.9}, "O 2p": {"electrons_per_atom": 5.0, "centre_eV": -2.47, "lower_mark_eV": -5.4, "upper_mark_eV": -0.6}}, "shares_within_0.3_eV_of_the_valence_band_top_percent": {"O 2p": 98, "Ta 5d": 1, "the rest": 1}, "shares_within_0.3_eV_of_the_conduction_band_bottom_percent": {"Ta 5d": 89, "O 2p": 8, "Si 3p": 1, "the rest": 2}, "shares_of_the_highest_filled_state_percent": {"O 2p": 98, "Ta 5d": 1, "the rest": 1}, "shares_of_the_lowest_empty_state_percent": {"Ta 5d": 91, "O 2p": 7, "Si 3p": 1, "the rest": 1}}, "structure": {"cell": {"a": 9.103, "c": 7.784}, "sites": [["K", "3f", 0.3953, 0, 0], ["K", "3g", 0.4015, 0, 0.5], ["Ta", "6i", 0.7629, 0, 0.2501], ["Si", "4h", "1/3", "2/3", 0.2109], ["O", "2c", "1/3", "2/3", 0], ["O", "3f", 0.7262, 0, 0], ["O", "3g", 0.7728, 0, 0.5], ["O", "6i", 0.1767, 0, 0.2314], ["O", "12l", 0.1808, 0.6948, 0.2733]], "relaxed_in": "r²SCAN", "starting_structure": "a measured one from the Crystallography Open Database"}, "ground_state": {"method": "r²SCAN", "program": "our DFT code", "energy_above_hull_meV_per_atom": 6, "magnetic_order": "none"}, "notes_on_the_results": {"notes": ["The highest energy at which K 3p holds most of the states is −11.28 eV, and the next band begins 2.90 eV above that.", "The remaining notes are on the crystal's structure and ground state.", "The crystal lies 6 meV per atom above another structure of this formula, one built by analogy with a form of K₃U₃Si₂O₁₃, in space group P31c."]}, "run_times": {"this_property": ["Our DFT code, r²SCAN single point with density of states (42 atoms, 4×4×4 k-mesh, 7×7×7 k-mesh for the density of states): 98 s on 16 vCPUs (AMD EPYC)."]}}